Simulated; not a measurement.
{"formula": "PdRh2Te4", "space_group": "C2/m", "property": "plasma frequency and Fermi velocity", "method": {"name": "r²SCAN", "program": "The DFT code and BoltzTraP2 26.3.1", "known_error": "In our tests on 28 metals, its plasma frequencies missed the measured ones by 13% in the median and were mostly too high, most of all in the magnets Fe and FeSn, at 1.7 and 2.6 times the measured."}, "notes": ["BoltzTraP2 interpolated the bands from 2684 irreducible k-points. The sums over the Fermi surface are at 300 K, without spin–orbit coupling. The plasma frequency is Drude's, unscreened. All electrons are taken to have one mean free path λ, which isn't calculated. Correlations that make electrons heavier are left out."], "structure": {"cell": {"a": 13.266, "b": 4.054, "c": 6.912, "beta": 119.99}, "sites": [["Pd", "2a", 0, 0, 0], ["Rh", "4i", 0.2588, 0, 0.2719], ["Te", "4i", 0.1279, 0, 0.4655], ["Te", "4i", 0.3613, 0, 0.0205]], "relaxed_in": "r²SCAN", "starting_structure": "a calculated one from the Alexandria database"}, "values": {"plasma_frequency_eV": 3.65, "rms_fermi_velocity_1e5_m_per_s": 5.09, "resistivity_times_mean_free_path_1e-16_ohm_m2": 19.8, "lowest_plasma_frequency_eV": 2.84, "highest_plasma_frequency_eV": 4.05, "resistivity_times_mean_free_path_along_best_axis_1e-16_ohm_m2": 16.0, "resistivity_times_mean_free_path_along_worst_axis_1e-16_ohm_m2": 32.2}, "ground_state": {"method": "r²SCAN", "program": "dft", "energy_above_hull_meV_per_atom": 19, "magnetic_order": "none"}, "notes_on_the_results": {"notes": ["The plasma frequency is 4.05 eV at 9° from a, 3.94 along b and 2.84 at 9° from the normal to the ab plane, with a root mean square of 3.65. On their own k-mesh, these sums have 0.45 states per eV and atom at the Fermi level.", "The resistivity times λ is 16.0 × 10⁻¹⁶ Ω m² at 10° from a, 17.3 along b and 32.2 at 10° from the normal to the ab plane, with a harmonic mean of 19.8."]}, "run_times": {"this_property": ["r²SCAN single point with band energies, 8 runs (7 atoms, 288 k-points): from 10 s (bands at 137 k-points) to 27 s (bands at 1,342 k-points) on 16 vCPUs (AMD EPYC), summing to 2.4 min.", "BoltzTraP2, band interpolation and Boltzmann transport, 4 runs (7 atoms, 5 bands): from 4 s (137 irreducible k-points) to 34 s (2,684 irreducible k-points) on 4 vCPUs (AMD EPYC), summing to 51 s.", "Together these used 41 vCPU-minutes."]}}